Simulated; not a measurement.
{"formula": "Ga2S3", "space_group": "P6_1", "property": "point defect", "of": {"defect": "Ni on Ga's site", "site": ["Ga", "6a", 0.0183, 0.364, 0.6636]}, "method": {"name": "HSE06 supercell at one k-point, with the atoms held where r²SCAN left them after a search in PBEsol, and corrected for its size", "program": "VASP 6.6.1, with our DFT code for the band gap and the permittivities, and pydefect 0.10.1 for the correction", "known_error": "Twelve levels of V to Ni in five semiconductors, none an oxide or halide, lay 0.2 eV too near the valence band on average and up to 0.75."}, "notes": ["Where Ni has a partly filled d or f shell, its levels are less sure, since its structures and spins come from semilocal functionals, and a hybrid too can misplace such a shell.", "Only the nearest neighbours are listed, so longer bonds may be left out.", "The remaining notes are on the crystal's structure and ground state.", "The gap in r²SCAN is typically 20 to 30% too narrow, by our tests."], "caution": "Some of these results are doubtful; see the notes after them.", "values": {"host_band_gap_eV": 2.93, "stable_charges": [1, -1, -2], "further_charges_may_be_stable": true, "transition_levels": [{"charges": "+1/-1", "above_valence_band_eV": 0.56, "below_conduction_band_eV": 2.37}, {"charges": "-1/-2", "above_valence_band_eV": 2.43, "below_conduction_band_eV": 0.5}]}, "structure": {"cell": {"a": 6.477, "c": 18.14}, "sites": [["Ga", "6a", 0.0055, 0.3316, 0], ["Ga", "6a", 0.0183, 0.364, 0.6636], ["S", "6a", 0.0014, 0.3457, 0.872], ["S", "6a", 0.0149, 0.3337, 0.5363], ["S", "6a", 0.0138, 0.6744, 0.7113]], "relaxed_in": "r²SCAN", "starting_structure": "a calculated one from the Materials Cloud three-dimensional crystals database, as copied in the data set Massive Atomic Diversity"}, "ground_state": {"method": "r²SCAN", "program": "our DFT code", "energy_above_hull_meV_per_atom": 0, "magnetic_order": "none"}, "notes_on_the_results": {"notes": ["Charges from +3 to −3 were calculated, in a supercell of 90 atoms whose images lie 11.2 Å apart. There, at one mean-value k-point, away from Γ, VASP relaxed 39 defect structures with PBEsol, and then, with r²SCAN, the best at each charge that the defect held. A relaxation stops, often at its first step in the second functional, once it is predicted to gain under 4 meV more in the first or 8 meV in the second, and that gain is counted. One that runs out of steps may have up to 50 meV left. The size correction (after Kumagai and Oba) uses a static permittivity of 8.5 to 10.9 by axis. Of two sites it is on the one that is lowest at a charge of −1, by 0.10 eV in PBEsol. Its other charges were started only there, and on another site its levels may differ.", "VASP then ran HSE06 on six of the defect's structures and on the perfect cell, with the atoms held. Those are the states that were stable in r²SCAN or might become so, with any other spin that lay lowest in PBEsol but that neither of the two could hold, and the hybrid hasn't tested any other charge. The valence-band top is the perfect cell's highest level, moved by r²SCAN's step from its k-point to the true top, and the gap of 2.9 eV is HSE06's by our DFT code.", "As the Fermi level rises through the gap, the defect's charge goes from +1 to −1, then −2. (+1/−1) lies 0.56 eV above the valence-band top and 2.37 eV below the conduction-band bottom. It takes more than one electron at once, but there the charge 0 lies 0.07 eV higher, so near that a negative U isn't shown. (−1/−2) lies 2.43 eV above the valence-band top and 0.50 eV below the conduction-band bottom.", "Counting from the valence-band top, the study from r²SCAN's energies, in the same gap, has (+1/0) at 0.14 eV; (0/−1) at 0.85 eV; (−1/−2) at 2.40 eV.", "At a charge of −1, with two unpaired electrons and 85% of the atoms' spin on one Ni, it has 4 S at 2.17 to 2.34 Å, where Ga had 4 S at 2.20 to 2.34 Å. At a charge of −2, with one unpaired electron and 93% of the atoms' spin on one Ni, it has 4 S at 2.25 to 2.33 Å and 1 Ga at 2.52 Å, where Ga had 4 S at 2.20 to 2.34 Å, and one Ga atom has moved 1.3 Å towards the defect's site. At a charge of +1, with two unpaired electrons and 84% of the atoms' spin on one Ni, it has 4 S at 2.25 to 2.31 Å, where Ga had 4 S at 2.20 to 2.34 Å, and one S atom has moved 1.1 Å off its site, and two S have formed a bond of 2.16 Å.", "At a charge of +1, HSE06 leaves a force of 0.9 eV/Å, net of any in the perfect cell, on an atom, so that state might gain up to some tenths of an eV by relaxing.", "These further numbers aren't settled. A state at a charge of +3 isn't counted, since a carrier is held only weakly or loosely, and a distortion that wasn't calculated might trap it. If it is counted, then by HSE06's own states, at +3, +1, 0, −1, −2 and −3, the uncounted state at a charge of +3 misses being stable by 1.14 eV. The energy of so spread a hole depends on the cell. At its one k-point, the perfect crystal's highest filled level lies 0.18 eV below the valence-band top, and the hole gains up to 0.07 eV by exchange with itself.", "HSE06 often makes so wide a gap too narrow, by a few tenths of an eV or, in the widest, by over 2 eV, so levels may lie further from one edge or both than is given, and one just inside the true gap may be missed."]}, "run_times": {"this_property": ["Our DFT code, r²SCAN single point (30 atoms, 32 k-points): 25 s on 4 vCPUs (AMD EPYC).", "Our DFT code, HSE06 single point with band energies (30 atoms, 32 k-points, bands at 2 k-points): 3.2 min on 32 vCPUs (AMD EPYC).", "Our DFT code, r²SCAN single point with band energies (30 atoms, 50 k-points, bands at 4 k-points): 13 s on 16 vCPUs (AMD EPYC).", "Our DFT code, r²SCAN DFPT Γ-point phonons, permittivity and Born charges with their ground state (30 atoms, 50 k-points, further k-points of its own for the field's response): 4.8 min on 16 vCPUs (AMD EPYC).", "pydefect, finite-size charge corrections, 47 runs: 2 to 4 s each on 4 vCPUs, summing to 1.9 min.", "Its runs, timed or not, include those on the perfect crystal, and the semilocal search for the defect's structures."]}}